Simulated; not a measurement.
{"formula": "PbSnCl6", "space_group": "R-3", "property": "effective masses", "method": {"name": "r²SCAN+rVV10 without spin–orbit coupling or phonons, as the bare bands' conductivity masses, averaged over each edge's carriers at 300 K", "program": "The DFT code and BoltzTraP2 26.3.1", "known_error": "In our tests against HSE06 with spin–orbit coupling, r²SCAN's mean masses were 8% off for the electrons of 12 semiconductors and 13% off for the holes of nine, which were mostly too light."}, "notes": ["A carrier's mass is the harmonic mean over directions.", "The distance to the next band is the least at one k-point, among the states within 0.1 eV of the edge.", "Spin–orbit coupling on its heavy atoms can change the masses markedly.", "Coordinates of k are in the reciprocal axes of the conventional cell.", "The remaining notes are on the crystal's structure and ground state.", "Without spin–orbit coupling, the gap in r²SCAN+rVV10 of a halide of Tl or Pb is typically about 10% too narrow."], "caution": "Some of these results are doubtful; see the notes after them.", "values": {"electron_mass_mₑ": 1.6, "electron_masses_by_direction_mₑ": {"in the ab plane": 1.8, "along c": 1.4}, "electron_density_of_states_mass_mₑ": 3.5, "effective_density_of_conduction_states_at_300_K_per_cm3": 1.7e+20, "conduction_bottom_at": "zone-boundary point k = (0.5, 0, 0.5)", "distance_to_the_next_conduction_band_eV": 2.0, "hole_mass_mₑ": 2.8, "hole_masses_by_direction_mₑ": {"in the ab plane": 2.4, "along c": 4.2}, "hole_density_of_states_mass_mₑ": 9.9, "effective_density_of_valence_states_at_300_K_per_cm3": 7.8e+20, "valence_top_at": "near k = (0.13, 0.18, 0.3)", "distance_to_the_next_valence_band_eV": 0.3}, "structure": {"cell": {"a": 6.459, "c": 18.052}, "sites": [["Pb", "3a", 0, 0, 0], ["Sn", "3b", 0, 0, 0.5], ["Cl", "18f", 0.004, 0.3768, 0.0893]], "relaxed_in": "r²SCAN+rVV10", "starting_structure": "a calculated one from the Alexandria database"}, "ground_state": {"method": "r²SCAN+rVV10", "program": "dft", "energy_above_hull_meV_per_atom": 11, "magnetic_order": "none"}, "notes_on_the_results": {"notes": ["HSE06 puts the valence top at zone-boundary point k = (0, 0.5, 1), so the holes' masses may differ from these."]}, "run_times": {"this_property": ["r²SCAN+rVV10 single point with band energies, 2 runs (8 atoms, 50 k-points): 6 s (bands at 1 k-point) and 10 s (bands at 56 k-points) on 4 vCPUs (Intel Xeon).", "r²SCAN+rVV10 single point with band energies, 4 runs (8 atoms, 50 k-points): from 4 s (bands at 266 k-points) to 9 s (bands at 320 k-points) on 16 vCPUs, summing to 29 s.", "BoltzTraP2, band interpolation and Boltzmann transport (8 atoms, 7 bands, 562 irreducible k-points): 8 s on 4 vCPUs (Intel Xeon).", "Together these used 9.3 vCPU-minutes."]}}